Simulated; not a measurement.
{"formula": "Tb6RhBr10", "space_group": "P-1", "property": "dielectric response", "method": {"name": "PBEsol perturbation theory, at 0 K", "program": "our DFT code", "known_error": "In our tests of PBEsol on magnetic insulators, nearly all with a U, the electronic permittivity was typically 17% above the measured one (17 crystals, whose mean errors ran from 5 to 40%), and the static one typically 15% off, mostly too high, and at worst by about 43% (19, many measured at room temperature)."}, "notes": ["The remaining notes are on the crystal's structure and ground state.", "Tb is calculated as trivalent, with its 4f electrons held in the core, so their moment and levels are left out. Its PAW file is pslibrary's, regenerated with an added f projector that was set by agreement with VASP.", "r²SCAN+rVV10 can choose the wrong magnetic order, or give one to a crystal that really has none."], "caution": "The crystal's structure or ground state is in some doubt; see the notes after the results.", "values": {"static_permittivity": null, "electronic_permittivity": null, "ionic_permittivity": null, "refractive_index": null, "principal_refractive_indices": null, "birefringence": null, "reflectance_below_the_gap": null, "electronic_polarisability_Å3_per_formula_unit": null, "static_permittivity_tensor": null, "electronic_permittivity_tensor": null, "born_charges_e": null, "infrared_active_frequencies_cm-1": null, "permittivity_that_each_adds": null, "other_optical_frequencies_cm-1": null, "highest_polar_longitudinal_frequency_cm-1": null}, "structure": {"cell": {"a": 7.252, "b": 8.997, "c": 9.107, "alpha": 108.92, "beta": 97.31, "gamma": 106.16}, "sites": [["Tb", "2i", 0.0263, 0.7013, 0.9079], ["Tb", "2i", 0.1248, 0.0439, 0.7459], ["Tb", "2i", 0.3749, 0.144, 0.1848], ["Rh", "1a", 0, 0, 0], ["Br", "2i", 0.0897, 0.3719, 0.821], ["Br", "2i", 0.1978, 0.7291, 0.639], ["Br", "2i", 0.2677, 0.0877, 0.4642], ["Br", "2i", 0.3676, 0.47, 0.2782], ["Br", "2i", 0.4483, 0.817, 0.0874]], "relaxed_in": "r²SCAN+rVV10", "starting_structure": "a calculated one from the Materials Project"}, "ground_state": {"method": "r²SCAN+rVV10", "program": "our DFT code", "energy_above_hull_meV_per_atom": 0, "magnetic_order_without_4f_moments": "ferromagnetic", "kind_of_order_is_decided_in_this_method": false}, "notes_on_the_results": {"notes": ["No permittivity is given. In r²SCAN+rVV10 the gap is under 0.3 eV, so the crystal was relaxed again in PBEsol. These results are for that crystal, and the structure that is given is the one from which it began. The new cell is 0.3% larger. In PBEsol the crystal has no gap, so it screens a steady field completely.", "The remaining notes are on the crystal's structure and ground state.", "The magnetic order is undecided, since a rougher run with opposed spins, which are slight within the atomic spheres, ended near or below parallel spins and wasn't followed up.", "In r²SCAN+rVV10, a gap as narrow as this crystal's is often half the real one, or less."]}, "run_times": {"this_property": ["Our DFT code, PBEsol single point, 2 runs (17 atoms, spin-polarised): 27 s (36 k-points) and 1.9 min (180 k-points) on 16 vCPUs (Intel Xeon).", "Our DFT code, PBEsol relaxation (17 atoms, 80 k-points, spin-polarised, 7 steps): 3.4 min on 16 vCPUs (Intel Xeon).", "Our DFT code, PBEsol single point with band energies, 3 runs (17 atoms, 180 k-points, spin-polarised): from 81 s (bands at 244 k-points) to 2.2 min (bands at 81 k-points) on 16 vCPUs, summing to 5.2 min.", "Together these used 2.9 vCPU-hours."]}}